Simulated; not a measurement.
{"formula": "Ba4Mg3Au2", "space_group": "C2/m", "property": "Bader charges", "method": {"name": "r²SCAN, with Bader's analysis of the density", "program": "our DFT code", "known_error": "In our tests on over 100 crystals, our DFT code's and VASP's mean charges of an element differed by 0.01 e in the median, and by about 0.3 e at most, in perchlorates, where our DFT code's match a calculation with all the electrons."}, "notes": ["Sites are numbered by element in the order of the structure's list, and are given only where an element's atoms differ by 0.05 e or more.", "A Bader charge is not an oxidation state: in a salt it's usually smaller, and in an alloy it also counts how the atoms share the space.", "Our own script averages the atoms' charges, and gives any maximum of the density on a bond between two like atoms of a non-metal or metalloid to those atoms.", "Electrons between the atoms, as in an electride, count as an atom's unless the density has a maximum there.", "The values leave out spin–orbit coupling."], "values": {"mean_charges_e": {"Ba": 0.89, "Mg": 0.42, "Au": -2.4}, "charges_of_unlike_sites_e": {"Mg1": 1.03, "Mg2": 0.11}, "mean_basin_volumes_Å3": {"Ba": 38.6, "Mg": 25.8, "Au": 46.5}}, "structure": {"cell": {"a": 18.507, "b": 4.431, "c": 8.451, "beta": 110.38}, "sites": [["Ba", "4i", 0.2296, 0, 0.1915], ["Ba", "4i", 0.4213, 0, 0.6289], ["Mg", "2a", 0, 0, 0], ["Mg", "4i", 0.0927, 0, 0.7519], ["Au", "4i", 0.4041, 0, 0.0444]], "relaxed_in": "r²SCAN", "starting_structure": "a calculated one from the Alexandria database"}, "ground_state": {"method": "r²SCAN", "program": "our DFT code", "energy_above_hull_meV_per_atom": 53, "magnetic_order": "none"}, "run_times": {"this_property": ["Our DFT code, r²SCAN single point with Bader charges (9 atoms, 288 k-points): 11 s on 16 vCPUs (AMD EPYC)."]}}